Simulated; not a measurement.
{"subject": "Segregation of Pt to the coincidence interface of Mo(001) with TiN(001)", "series": ["Guests at the coincidence interface of Mo(001) with TiN(001), in which the guest changes", "Pt at the interfaces of Mo (bcc), in which the other material or the faces that meet changes"], "method": "Plane-wave PAW r²SCAN, at a cutoff of 570 eV, with no spin–orbit coupling, zero-point energy or entropy. The periodic cell has 146 sites and one guest for every 0.79 nm² of the interface, 8.9 Å from its images. Its size is fixed, and its second interface, whose atoms are held, is 15.0 Å away across the Mo. The learned potential PET-MAD proposed forms at the interface from 28 starts. r²SCAN relaxed 7 of those forms, mostly the likeliest to be lowest. The perfect crystal, in a cell of 128 sites, was searched likewise. The starts had the guest both on sites and in holes, and an atom that it replaces goes to the perfect crystal. The interface has more symmetry than the whole cell, so some of the forms that were relaxed may be near copies. Only the lowest of any that match is listed. A guest beside a vacancy wasn't tried, and a large one may lie lower there. Nor was it tried on the sites of the TiN or inside that, where it may lie lower. Relaxations ran to 0.015 eV/Å, looser than the program's default, on 5 k-points with a Gaussian smearing of 0.25 eV. Each energy is a single point on 33 k-points, at a smearing of 0.15 eV, with a search for lower electronic states, extrapolated to no smearing. In those the program solves a few k-points and interpolates to the rest, which isn't its default, and the search's trials take a coarser mesh. The other cells' meshes are about as dense. The other methods are such single points on r²SCAN's lowest structures, scaled to their own volume of Mo: PBEsol (480 eV, lengths × 0.9932) and RPBE (480 eV, lengths × 1.008). Neighbours are an element's atoms up to 1.25 times as far as its nearest. A segregation energy is a form's energy less that of the guest's lowest form in the perfect crystal, so a negative one means that the interface binds it. Whether the guest would dissolve or precipitate isn't tested.", "known_errors": "In our tests on 6 cases at interfaces, twice the area moved the lowest segregation energy by 0.04 eV on average (8% of the mean size, and at most 0.11 eV), and the change in the work of separation by 0.07 eV on average (8% of the mean size, and at most 0.18 eV). Harder searches on other potentials found a form over 0.05 eV lower, in the bulk or at the interface, in none of 20 random cases, and on the faces in 4 of 20. None of those tests had a compound wire or SiO2. ", "lab_check": "Too few measurements could be compared to pass or fail our segregation energies at interfaces. Against the only one, a loosely measured enthalpy at Al's interface with Al₂O₃, r²SCAN bound the guest too weakly, by 57% of the measured size.", "clean_interface": {"method": "r²SCAN", "surface_cells_of_wire_and_partner": [8, 9], "angle_between_their_shortest_lattice_vectors_deg": 45.0, "wire_strain_percent": 0, "partner_principal_strains_percent": [-0.7, -0.7], "wire_thickness_A": 15.0, "partner_thickness_A": 8.7, "wire_atoms_in_a_full_layer": 8, "wire_atoms_added_at_the_interface": 2, "wires_outer_layers": [{"atoms": 10, "spacing_from_the_partners_first_layer_A": 2.23}], "pairs_across_the_interface": {"Mo-N": {"shortest_A": 2.03, "within_2.7_A": {"pairs_per_nm2": 11.3, "mean_A": 2.19}}, "Mo-Ti": {"shortest_A": 2.56, "within_3.77_A": {"pairs_per_nm2": 46.6, "mean_A": 3.04}}}, "work_of_separation_J_m2": 2.38, "parted_face": "The faces keep the interface's own arrangement or number of atoms, so they aren't both perfect.", "work_of_adhesion_against_a_perfect_face_J_m2": 2.26, "work_of_parting_one_layer_within_the_wire_J_m2": 4.89, "found_by": "learned potentials' searches over translations and the number of the wire's atoms, with the lowest forms relaxed in r²SCAN. The orientation and termination were chosen, and the interface was kept sharp."}, "in_the_perfect_crystal": [{"form": "in place of Mo", "r²SCAN": {"site_without_the_guest": {"neighbours": "14 Mo at a mean 2.91 Å", "Voronoi_volume_A3": 15.6}, "guest_to_neighbours_A": {"Mo": [2.78, 2.78, 2.78, 2.78, 2.78, 2.78, 2.78, 2.79, 3.1, 3.1, 3.1, 3.1, 3.1, 3.1]}, "guest_Voronoi_volume_A3": 16.1, "largest_move_of_the_host_A": 0.06, "guest_Bader_charge_e": -1.36}}], "at_the_interface": [{"form": "in place of Mo, 1.8 Å from the plane", "r²SCAN": {"site_without_the_guest": {"neighbours": "1 Ti at a mean 2.56 Å, 9 Mo at a mean 2.73 Å and 4 N at a mean 3.54 Å", "Voronoi_volume_A3": 15.3}, "guest_to_neighbours_A": {"Ti": [2.5], "Mo": [2.69, 2.69, 2.69, 2.69, 2.81, 2.81, 2.81, 2.82, 2.87], "N": [3.38, 3.38, 3.39, 3.39]}, "guest_Voronoi_volume_A3": 15.7, "largest_move_of_the_host_A": 0.12, "guest_Bader_charge_e": -1.48, "segregation_energy_eV": -2.87}}, {"form": "in place of Mo, 3.1 Å from the plane", "r²SCAN": {"site_without_the_guest": {"neighbours": "11 Mo at a mean 2.83 Å", "Voronoi_volume_A3": 15.9}, "guest_to_neighbours_A": {"Mo": [2.54, 2.66, 2.7, 2.7, 2.83, 2.87, 2.87, 2.92, 3.03, 3.12, 3.12]}, "guest_Voronoi_volume_A3": 16.3, "largest_move_of_the_host_A": 0.15, "guest_Bader_charge_e": -1.36, "segregation_energy_eV": -1.3}}, {"form": "in place of Mo, 1.6 Å from the plane", "r²SCAN": {"site_without_the_guest": {"neighbours": "1 N at a mean 2.30 Å, 7 Mo at a mean 2.82 Å and 4 Ti at a mean 3.15 Å", "Voronoi_volume_A3": 16.3}, "guest_off_that_site_A": 0.64, "guest_to_neighbours_A": {"Mo": [2.61, 2.61, 2.7, 2.7, 2.73, 2.73, 2.99, 2.99, 3.1], "Ti": [2.76], "N": [3.04, 3.53, 3.54]}, "guest_Voronoi_volume_A3": 16.4, "largest_move_of_the_host_A": 0.34, "guest_Bader_charge_e": -1.39, "segregation_energy_eV": -1.08}}, {"form": "in place of Mo, 0.8 Å from the plane (the tightest site)", "r²SCAN": {"site_without_the_guest": {"neighbours": "1 N at a mean 2.03 Å and 4 Mo at a mean 2.58 Å", "Voronoi_volume_A3": 15.1}, "guest_to_neighbours_A": {"N": [2.12], "Mo": [2.45, 2.7, 2.83, 2.83], "Ti": [2.86, 2.87, 2.89, 2.89]}, "guest_Voronoi_volume_A3": 16.2, "largest_move_of_the_host_A": 0.32, "guest_Bader_charge_e": -1.24, "segregation_energy_eV": -0.77}}, {"form": "in place of Mo, 1.3 Å from the plane (the roomiest site)", "r²SCAN": {"site_without_the_guest": {"neighbours": "1 N at a mean 2.35 Å, 9 Mo at a mean 3.00 Å and 4 Ti at a mean 3.19 Å", "Voronoi_volume_A3": 17.7}, "guest_to_neighbours_A": {"N": [2.18], "Mo": [2.85, 2.86, 2.86, 2.87, 3.17, 3.18, 3.19, 3.2, 3.53, 3.55], "Ti": [2.99, 2.99, 3.0, 3.01]}, "guest_Voronoi_volume_A3": 17.7, "largest_move_of_the_host_A": 0.09, "guest_Bader_charge_e": -0.85, "segregation_energy_eV": -0.14}}], "lowest_form": {"segregation_energy_eV": {"r²SCAN": -2.87, "PBEsol": -2.67, "RPBE": -2.58}, "agreement": "The methods agree on the sign. In r²SCAN, PBEsol and RPBE the interface binds the guest. They span 0.29 eV, or 10% of the largest."}, "cohesion": {"method": "The cell is parted between its two materials by 13 Å of vacuum, with a dipole correction, and relaxed. The change in the work of separation is the guest's energy on the faces less that in its lowest form at the interface (Rice and Wang's measure), so a positive one strengthens it and a negative one embrittles it. This is ideal brittle parting, with no plasticity, and it matters only as far as the guest gathers there. r²SCAN relaxed 5 of the potential's forms on the faces. Some places that would also draw an added Mo atom out of the perfect crystal aren't counted for an added guest. The two materials stay joined at the cell's second interface.", "lab_check": "This sort missed its lab check, of the sign of a guest's effect on adhesion. With the guest in the lowest form that counted on either face, r²SCAN (in some cases r²SCAN+rVV10) had the right sign in 12 of 13 cases where it lowers a measured adhesion, and in 6 of 11 where it raises one (3 of 11 before we found values on oxides' faces unsound, and stopped counting them). With the guest kept on the wire's face those were 9 of 13 and 9 of 11. Most of the measurements are loose, and a bare face can be far more reactive than a real one.", "with_the_guest_on_the_face_of_the_wire": {"form": "in place of Mo, 1.5 Å beneath the outermost plane of the face of Mo, though open to the vacuum", "r²SCAN": {"site_without_the_guest": {"neighbours": "6 Mo at a mean 2.75 Å"}, "guest_to_neighbours_A": {"Mo": [2.65, 2.65, 2.68, 2.68, 2.96, 3.13, 3.16, 3.17, 3.18]}, "largest_move_of_the_host_A": 0.15, "guest_Bader_charge_e": -1.18, "change_in_work_function_eV": 0.12, "segregation_energy_eV": -1.84}, "change_in_work_of_separation_eV_per_guest": {"r²SCAN": 1.03, "PBEsol": 0.89, "RPBE": 0.8}, "at_this_coverage": {"r²SCAN": {"J_m2": 0.21, "percent_of_the_clean_work": 8.7}}, "agreement": "The methods agree on the sign. In r²SCAN, PBEsol and RPBE it raises the work of separation of the interface. They span 0.23 eV, or 22% of the largest."}, "with_the_guest_on_the_face_of_the_other_material": {"form": "added, 2.1 Å beyond the outermost plane of the face of TiN", "r²SCAN": {"guest_to_neighbours_A": {"Ti": [2.47, 2.52], "N": [2.76, 2.76]}, "largest_move_of_the_host_A": 0.26, "guest_Bader_charge_e": -0.83, "change_in_work_function_eV": 1.1, "segregation_energy_eV": 1.31}, "change_in_work_of_separation_eV_per_guest": {"r²SCAN": 4.18, "PBEsol": 4.5, "RPBE": 3.7}, "at_this_coverage": {"r²SCAN": {"J_m2": 0.84, "percent_of_the_clean_work": 35.4}}, "agreement": "The methods agree on the sign. In r²SCAN, PBEsol and RPBE it raises the work of this parting, which isn't the easiest. They span 0.80 eV, or 18% of the largest."}}, "structure": {"about": "The lowest form at the interface, relaxed in r²SCAN, in Å, from the guest outwards. The interface is normal to z.", "cell": [[6.301, 6.301, 0.0], [-6.301, 6.301, 0.0], [-0.391, -0.391, 23.641]], "atoms": "Pt 0.00 0.00 0.00; Ti 0.00 0.00 2.50; Mo -1.66 -1.66 -1.31; Mo -1.66 1.66 -1.31; Mo 1.66 -1.66 -1.31; Mo 1.66 1.66 -1.31; Mo 0.00 2.77 0.45; Mo 2.77 0.00 0.45; Mo 0.00 -2.78 0.45; Mo -2.78 0.00 0.44; Mo 0.00 0.00 -2.87; N -2.12 0.00 2.63; N 0.00 -2.12 2.63; N 2.12 0.00 2.64; N 0.00 2.12 2.64; Ti -2.04 -2.04 2.81; Ti 2.04 2.04 2.83; Ti -2.05 2.05 2.83; Ti 2.05 -2.04 2.83; Mo 0.00 3.11 -2.89; Mo 3.11 0.00 -2.89; Mo 0.00 -3.11 -2.89; Mo -3.11 0.00 -2.89; Mo 2.23 -4.07 0.82; Mo -2.23 4.07 0.83; Mo -4.08 -2.23 0.82; Mo -2.23 -4.08 0.82; N 0.00 0.00 4.83; Mo 1.57 1.57 -4.47; Mo -1.58 1.58 -4.47; Mo 1.57 -1.58 -4.47; Mo -1.58 -1.58 -4.48; Ti 4.25 0.00 2.79; Ti 0.00 4.25 2.79; Ti 0.00 -4.26 2.79; Ti -4.25 0.00 2.80; Mo -1.46 4.84 -1.43; Mo 1.46 4.84 -1.43; Mo -4.84 1.46 -1.43; Mo 4.85 1.46 -1.43; Ti -2.08 0.00 4.86; Ti 0.00 -2.08 4.86; Ti 0.00 2.08 4.88; Ti 2.08 0.00 4.89; Mo 3.15 3.15 -2.89; Mo -3.15 3.15 -2.90; N -2.10 -4.20 2.84; N -4.20 -2.10 2.84; N 2.10 -4.20 2.85; N -2.10 4.20 2.85; N -2.10 -2.10 4.86; N -2.10 2.10 4.89; N 2.10 -2.10 4.89; N 2.10 2.10 4.89; Mo 0.00 0.00 -6.02; Mo -6.30 0.00 0.39; N -4.19 0.00 4.90; N 0.00 -4.19 4.90; N 4.19 0.00 4.91; N 0.00 4.19 4.91; Mo 4.71 -1.59 -4.49; Mo 4.72 1.58 -4.50; Mo 1.58 4.72 -4.50; Mo 1.58 -4.72 -4.50; Ti -2.10 -4.21 4.87; Ti -4.21 -2.10 4.87; Ti -4.20 2.10 4.89; Ti -2.10 4.21 4.89; Mo 3.14 0.00 -6.04; Mo 0.00 3.14 -6.04; Mo -3.14 0.00 -6.04; Mo 0.00 -3.14 -6.05; N -6.30 0.00 2.71; Mo 6.30 0.00 -2.98; Ti -0.01 -0.01 7.01; N 0.01 -2.10 7.00; N -2.10 0.01 7.00; N 0.00 2.10 7.00; N 2.10 0.00 7.00; Mo 3.15 3.15 -6.04; Mo 3.15 -3.15 -6.04; Ti -2.11 -2.11 7.01; Ti 2.12 2.12 7.00; Ti 2.13 -2.10 7.02; Ti -2.10 2.13 7.02; Mo 1.57 1.57 -7.64; Mo -1.58 1.57 -7.65; Mo 1.57 -1.58 -7.65; Mo -1.58 -1.58 -7.67; Ti 0.00 -6.30 4.94; Ti -0.02 -4.18 7.02; Ti -4.18 -0.02 7.02; Ti 4.20 -0.02 7.07; Ti -0.02 4.20 7.07; N 2.10 -4.20 7.00; N -2.10 -4.21 7.03; N -4.21 -2.10 7.03; N 4.20 -2.10 7.05; Mo 6.30 0.00 -6.06; Mo 4.72 -1.58 -7.60; Mo 4.72 1.58 -7.65; Mo 1.58 4.72 -7.65; Mo -4.73 1.58 -7.65; N -0.02 -0.01 9.18; Mo -0.01 -0.01 -9.20; Ti 2.04 0.05 9.07; Ti 0.05 2.04 9.07; Ti 0.02 -2.09 9.09; Ti -2.09 0.02 9.09; N 0.00 -6.30 7.01; N -2.09 -2.09 8.97; N 2.13 2.13 9.16; N 2.12 -2.12 9.18; N -2.12 2.12 9.18; Mo 3.13 0.01 -9.18; Mo 0.01 3.13 -9.18; Mo -3.14 0.00 -9.20; Mo 0.00 -3.14 -9.20; N -0.01 -4.16 9.17; N -4.17 -0.01 9.17; N 4.19 -0.03 9.29; N -0.03 4.19 9.29; Mo 3.14 -3.16 -9.19; Mo 3.16 3.16 -9.20; Ti 2.06 -4.24 9.08; Ti 4.21 -2.09 9.18; Ti -4.25 -2.09 9.17; Ti -2.09 -4.25 9.17; Ti 0.07 -6.23 9.05; Mo 1.56 1.56 -10.82; Mo -1.57 1.56 -10.83; Mo 1.56 -1.57 -10.83; Mo -1.58 -1.58 -10.87; Mo 6.31 0.01 -9.19; Mo -0.34 -0.33 11.33; Mo 4.72 -1.58 -10.64; Mo 2.99 -0.50 11.38; Mo -0.50 2.99 11.38; Mo 4.73 1.60 -10.79; Mo 1.60 4.73 -10.79; Mo -0.35 -3.65 11.32; Mo -3.65 -0.35 11.32; Mo 1.58 -4.73 -10.83; Mo 2.66 2.66 11.32; Mo 2.92 -3.38 11.33; Mo 5.73 -0.58 11.41"}, "run_times": ["relaxations with the learned potential PET-MAD, which propose the guest's sites, 3 runs (128 to 146 atoms): 104 to 170 s each on 16 vCPUs (AMD EPYC, Intel Xeon).", "r²SCAN relaxation, 13 runs (128 to 146 atoms): 215 to 1,240 s each on 8 vCPUs (AMD EPYC, Intel Xeon).", "r²SCAN single point, with a search for lower electronic states, in the DFT code, 3 runs (128 to 146 atoms): 343 to 1,313 s each on 16 vCPUs (AMD EPYC).", "PBEsol stresses of the perfect crystal, for its lattice, in the DFT code (1 atoms): 5 s on 16 vCPUs (AMD EPYC).", "PBEsol single point, with a search for lower electronic states, in the DFT code, 2 runs (128 atoms): 385 to 885 s each on 16 vCPUs (Intel Xeon).", "RPBE stresses of the perfect crystal, for its lattice, in the DFT code (1 atoms): 4 s on 16 vCPUs (AMD EPYC).", "RPBE single point, with a search for lower electronic states, in the DFT code, 2 runs (128 atoms): 377 to 618 s each on 16 vCPUs (Intel Xeon).", "r²SCAN single point, with a search for lower electronic states, in the DFT code, 9 runs (146 to 147 atoms): 51 to 93 s each on one H100.", "PBEsol single point, with a search for lower electronic states, in the DFT code, 5 runs (146 to 147 atoms): 26 to 39 s each on one H100.", "RPBE single point, with a search for lower electronic states, in the DFT code, 5 runs (146 to 147 atoms): 25 to 36 s each on one H100.", "r²SCAN relaxation (146 atoms): 25 s on one H200.", "r²SCAN relaxation, 6 runs (146 to 147 atoms): 19 to 44 s each on one H100.", "r²SCAN single point, with a search for lower electronic states, in the DFT code (146 atoms): 91 s on one H200."]}